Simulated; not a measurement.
{"material": "amorphous Sb₁₉Ga₁₃Se₆₈", "family": "chalcogenide glasses", "design": {"Ge": 0, "As": 0, "Sb": 19, "Si": 0, "Ga": 13, "chalcogens": {"Se": 100}}, "nominal_atomic_percent": {"Sb": 19, "Ga": 13, "Se": 68.0}, "method": "One small cell of this glass, which a learned potential quenched from the melt. r²SCAN-D3 in the DFT code relaxed the atoms without spin, in a cell whose volume the potential had set, and HSE06 was run on the result. A gap lies between a cell's highest filled and lowest empty levels at Γ. The gap without tail states leaves about four orbitals per hundred atoms out of each band. The formation energy is from the elements' crystals, with no correction. The quench is many orders of magnitude faster than any real melt's, and the glass has no hydrogen or pores, so a deposited film may be denser or lighter. This composition may crystallise or unmix when it is really melted. In tests r²SCAN-D3 lowered the potential's resting cells by 20 to 75 meV/atom, so the potential's structures are approximate. No glass with Sb and without Ge was compared with measurements. In such selenides this potential has given Sb four Se at 2.72 Å, where measured Ge–Ga–Sb–Se glasses have three at 2.58 Å, so this network may be its artefact.", "check_against_measurements": "None of these values has been checked against measurements.", "atoms_in_the_cell": {"Ga": 10, "Sb": 16, "Se": 55}, "shows_crystalline_order": false, "formation_energy_ev_per_atom": -0.245, "relaxation": {"converged": true, "steps": 39, "energy_change_ev": -3.476, "largest_force_left_ev_per_angstrom": 0.063}, "structure_from_the_learned_potential": {"cubic_cell_side_angstrom": 13.275, "positions_angstrom": {"Ga": [[10.066, 8.618, 9.67], [7.401, 1.991, 11.331], [0.395, 12.155, 3.185], [0.937, 0.559, 0.682], [9.213, 12.492, 13.054], [8.908, 5.362, 10.887], [1.272, 3.86, 12.375], [6.657, 7.68, 9.068], [8.086, 4.12, 0.314], [7.574, 11.546, 10.026]], "Sb": [[3.527, 10.201, 0.759], [13.147, 9.233, 5.306], [11.482, 2.586, 2.436], [5.876, 6.549, 5.464], [4.753, 0.331, 7.706], [0.892, 1.039, 6.519], [12.897, 10.728, 9.275], [3.261, 6.767, 12.734], [8.713, 5.037, 7.369], [10.533, 10.861, 2.476], [3.391, 11.064, 9.782], [2.846, 7.445, 3.545], [4.162, 13.12, 2.719], [10.495, 6.272, 2.826], [1.142, 5.013, 9.294], [1.548, 4.224, 4.654]], "Se": [[7.677, 7.897, 6.911], [2.741, 3.415, 10.491], [1.037, 9.012, 8.043], [3.968, 0.305, 10.203], [12.043, 11.78, 4.928], [8.054, 7.817, 3.232], [5.725, 11.351, 1.78], [5.926, 1.873, 2.521], [9.788, 12.314, 9.423], [10.277, 9.865, 7.59], [9.571, 3.19, 11.838], [3.229, 0.125, 0.16], [9.329, 2.572, 8.173], [8.308, 6.56, 12.991], [12.927, 2.113, 12.713], [7.881, 9.108, 10.667], [10.573, 6.237, 9.423], [9.316, 10.166, 0.282], [2.53, 12.336, 6.936], [4.798, 7.847, 1.295], [6.867, 5.313, 9.646], [11.041, 8.028, 6.265], [2.685, 4.65, 0.844], [4.29, 7.848, 8.844], [12.989, 11.707, 0.899], [9.52, 0.099, 1.997], [7.008, 12.899, 12.043], [4.488, 8.81, 4.968], [11.855, 9.239, 11.099], [3.954, 5.053, 3.844], [6.047, 11.32, 8.162], [5.812, 12.495, 4.989], [1.202, 6.65, 5.618], [7.017, 4.102, 5.661], [2.639, 2.959, 6.729], [1.436, 8.381, 0.203], [12.383, 3.394, 8.812], [1.234, 11.512, 11.174], [8.972, 3.863, 2.509], [13.216, 1.202, 8.942], [0.915, 1.297, 3.035], [2.374, 10.862, 3.513], [12.207, 8.554, 2.806], [7.055, 1.105, 4.428], [10.894, 4.937, 5.607], [12.752, 4.868, 2.283], [4.668, 9.816, 11.658], [8.56, 9.91, 4.038], [10.62, 6.794, 0.237], [7.175, 1.97, 8.923], [0.081, 5.792, 11.525], [4.224, 5.922, 7.462], [11.102, 2.66, 5.08], [10.772, 13.223, 11.369], [6.015, 3.255, 12.793]]}}, "structure_relaxed_by_dft": {"cubic_cell_side_angstrom": 13.275, "positions_angstrom": {"Ga": [[10.073, 8.768, 9.768], [7.384, 2.037, 11.352], [0.6, 12.002, 3.396], [1.074, 0.516, 0.802], [9.351, 12.534, 12.868], [8.902, 5.369, 10.753], [1.319, 3.579, 12.213], [6.471, 7.854, 9.267], [8.229, 4.078, 0.265], [7.508, 11.677, 9.85]], "Sb": [[2.904, 10.109, 0.32], [0.041, 9.144, 5.508], [11.631, 2.68, 2.123], [5.071, 6.63, 6.006], [4.87, 0.439, 7.564], [1.018, 0.918, 6.719], [12.91, 10.762, 9.359], [2.795, 6.496, 12.691], [8.366, 5.34, 7.309], [10.624, 11.104, 2.416], [3.539, 11.156, 9.771], [2.545, 7.8, 3.229], [4.229, 0.055, 2.666], [10.861, 6.524, 2.403], [1.008, 4.8, 9.143], [1.376, 4.012, 4.663]], "Se": [[7.015, 8.151, 6.972], [2.851, 3.464, 10.36], [0.691, 8.764, 8.047], [4.125, 0.416, 10.085], [12.502, 11.622, 5.332], [8.564, 7.356, 3.571], [6.07, 11.589, 1.909], [6.435, 1.625, 2.79], [9.67, 12.515, 9.082], [10.267, 10.309, 7.856], [9.565, 3.211, 11.669], [3.397, 0.31, 0.237], [8.946, 2.818, 7.959], [8.225, 6.502, 12.895], [13.017, 1.853, 12.646], [7.845, 9.306, 10.652], [10.518, 6.419, 9.373], [9.282, 10.289, 0.44], [2.751, 12.257, 6.782], [4.378, 7.906, 1.356], [6.831, 5.432, 9.545], [10.873, 8.288, 6.204], [2.396, 4.35, 0.957], [4.074, 7.93, 9.591], [13.094, 11.665, 1.097], [9.63, 0.663, 1.505], [7.095, 12.909, 11.917], [4.158, 8.836, 5.015], [11.833, 9.391, 11.211], [3.54, 5.335, 4.028], [6.219, 11.464, 7.849], [6.843, 11.381, 4.064], [0.076, 5.866, 6.056], [6.461, 4.507, 5.69], [2.648, 2.982, 6.751], [1.075, 8.228, 0.187], [12.404, 2.904, 8.893], [1.45, 11.431, 11.279], [9.292, 4.107, 2.41], [0.416, 1.005, 9.253], [0.995, 1.123, 3.168], [2.631, 10.743, 3.371], [12.142, 8.822, 2.613], [7.014, 0.541, 4.725], [11.185, 5.022, 5.426], [13.138, 5.151, 2.05], [4.787, 9.904, 11.723], [9.277, 9.267, 4.617], [10.557, 6.775, 13.109], [6.947, 2.111, 8.977], [0.214, 5.634, 11.518], [3.746, 6.061, 8.116], [11.573, 2.789, 4.922], [10.866, 13.077, 11.036], [6.098, 3.19, 13.02]]}}, "run_times": ["a learned potential's quench at 0.5 K/ps in LAMMPS, 4 melts to a run, 4 runs (400 atoms): 5,895 to 6,085 s each on 4 vCPUs (AMD EPYC).", "a learned potential's quench of 6 small cells in LAMMPS (81 atoms): 250 s on 4 vCPUs (AMD EPYC).", "r²SCAN-D3 relaxation, 6 runs (81 to 82 atoms): 182 to 707 s each on 16 vCPUs (AMD EPYC, Intel Xeon).", "r²SCAN-D3 single point, 6 runs (81 to 82 atoms): 9 to 19 s each on 16 vCPUs (AMD EPYC, Intel Xeon).", "HSE06 single point, 6 runs (81 to 82 atoms): 28 to 120 s each on 16 vCPUs (AMD EPYC, Intel Xeon)."]}